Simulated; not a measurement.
{"film": "amorphous In–Ga–Zn oxide (In:Ga:Zn = 3:1:1)", "defect": "one added H", "method": "Plane-wave PAW DFT in VASP 6.6.1, with the potentials In_d, Ga_d_GW, Zn, O and H, at 450 eV, in a periodic amorphous cell of about 72 metal atoms, made self-consistent at the one k-point (¼, ¼, ¼). Each run begins with a rough one in PBEsol, which in a charged cell gives a BRMIX warning, as it starts from neutral atoms. Every run is a single point at a structure that r²SCAN relaxed in our DFT code, in a cell that a learned potential had quenched. A defect's structure is a minimum from a search about one site. It needn't be the lowest there, nor its charge the stable one. The cell has one defect for about 100 O, and a uniform background cancels any charge. Its O are matched to the perfect film's by the least movement, which also names any vacant site, and a distance from the defect is from the nearest of that site and its H. r²SCAN and LAK are meta-GGAs, and HSE06 is a screened hybrid. A shift is a core electron's binding energy, as XPS sees it, less its element's mean in the perfect cell. An initial-state shift has no hole, and is that of the depth of r²SCAN's 1s level, for the metals too. A shift with the hole comes from the cost in total energy of taking an electron from one atom's O 1s, In 3d, Ga 2p or Zn 2p shell and out of the cell, while the valence electrons relax, without spin, and the atoms and the other core electrons are held. That cost less the 1s level's depth is set against its mean over eight O, or two atoms of that metal, drawn at random from the perfect cell, and the difference is added to the initial-state shift. A defect's cell is aligned with the perfect one on the levels of the half of the atoms that lie furthest from the defect. The atoms described are any hydroxyl's O, the nearest metal to any H on metal and, where electrons are trapped, the nearby metal or pair of metals whose spheres gain most s electrons in r²SCAN. Beside an H, those must also match the metals that hold the electrons in our DFT code. If that leaves no O or no metal, the most changed one is added, which is that within 4 Å whose 1s level the defect moves most, up or down. In, Ga and Zn count as bonded to O within 2.65, 2.35 and 2.5 Å, and to H within 2.45, 2.2 and 2.25, and H to O within 1.3.", "film's_making": "The film is modelled by 8 cubic, periodic and stoichiometric cells of 168 atoms, with no surface and no hydrogen of their own. A learned potential cooled each from a melt, at 10 K/ps from 1,900 to 700 K, at no pressure. r²SCAN relaxed the cells to zero pressure, though a cube keeps a shear stress of about 1 GPa, and aged them: it put a vacancy (neutral, and +2) or a proton at each O, or a hydride beside each metal atom, relaxed, undid that and relaxed again, and kept any form that was over 0.04 eV lower with no O–O or metal–metal bond. A wider search can still find lower ones. A sputtered or ALD film isn't made so, and its structure may differ.", "known_errors": "An initial-state shift can have the wrong sign beside a defect: in our first 450 or so defects, r²SCAN's hole added 0.4 to 1.0 eV at a hydroxyl, and took 0.3 to 1.0 eV from a metal with trapped electrons, 0.2 ± 0.1 from a hydride's metal and 0.1 ± 0.2 from an O beside a vacancy. Beside a charged defect that was alone, with no free carriers, the shifts would be roughly 0.2 eV higher for each positive charge and lower for each negative one, which can be 100% of them, and that isn't added. The few drawn atoms leave the zero of the shifts with a hole unsure by about 0.04 eV, or 8% of a shift of 0.5 eV. In five defects' cells, a cutoff of 600 eV or four k-points moved r²SCAN's shifts by at most 0.01 eV, or 2% of their mean size. Between gases, such shifts were within about 5% of those of PySCF with all electrons, though each metal had only two or three gases. No larger cell was tried, and no second code has repeated a film.", "lab_check": "Against hydroxyls' measured O 1s shifts in eight crystalline hydroxides and oxyhydroxides, r²SCAN's were 14% (0.16 eV) off on average, mostly too small, which passes our bar of 25%. LAK's and HSE06's were 12% off. In amorphous InGaZnO₄, ZnGa₂O₄ and ZnAl₂O₄, seven separations of O 1s from a metal's line, less the same in that metal's own oxide, were 92% (0.23 eV) off in r²SCAN, which misses that bar, though the sources themselves scatter by 0.1 to 0.3 eV. The shifts of metal–metal bonds in GaSe and InSe had the right sign and were 33% too small, but are too few for a test. No shift at a vacancy or a hydride was checked.", "series": "XPS shifts: added H atoms in amorphous In–Ga–Zn oxide (In:Ga:Zn = 3:1:1)", "cell": {"name": "cell 7, site 151", "atoms_with_no_defect": "In42 Ga14 Zn14 O98", "side_Å": 12.91, "film's_density_g/cm³": 6.27}, "charge": "−1", "hydrogen_is": "a hydroxyl", "atoms_within_4_Å_of_the_defect_or_described_below,_by_their_numbers_in_this_cell,_xyz_in_Å": "H 168: 0.00 0.00 0.00; O 97: -0.82 0.05 0.53; O 157: 1.58 -0.68 -1.14; O 127: -0.28 -2.44 -0.74; In 25: 0.07 -0.33 2.61; O 78: 1.79 -0.99 1.68; Zn 60: -1.87 1.82 0.95; In 11: 0.20 -1.31 -2.52; In 21: -2.06 -1.95 0.30; In 27: 1.82 -2.44 0.01; O 106: 1.44 2.40 -1.42; O 77: -0.98 -2.18 2.23; O 88: 1.50 2.42 1.65; In 26: -0.57 2.60 -2.09; O 151: 0.14 0.75 -3.35; In 20: 2.89 0.75 -1.71; O 138: -1.06 3.28 -0.05; O 86: -0.82 1.52 3.10; In 16: 2.88 0.81 1.97; O 150: -1.68 -1.19 -3.29; O 81: 3.80 1.02 0.16; Ga 45: -3.94 0.57 0.99", "about_this_form": ["In r²SCAN this form's highest filled level lies over the conduction edge or within 0.3 eV of it, so in a larger cell the band may take its electrons.", "Its H is bonded as at charge +1, and metals nearby trap the two further electrons. Except in Ga-rich films with no In, such forms nearly always lie over their site's form at +1 in HSE06, even with the Fermi level at the conduction edge.", "The film doesn't go back once this defect is undone, so its changes include a lasting rearrangement."], "atoms": [{"line": "O 1s of atom 97", "is": "a hydroxyl's O", "neighbours_(and_how_many_O_each_metal_has)": "Zn at 2.10 Å (3 O), In at 2.30 Å (6 O), In at 2.36 Å (6 O); H at 0.981 Å", "from_the_defect_Å": 0.98, "in_the_perfect_film": "Ga at 1.85 Å (4 O), Zn at 1.93 Å (4 O), In at 2.21 Å (5 O)", "moved_from_there_Å": 1.5, "initial-state_shift_in_r²SCAN_eV": 0.5, "of_which_the_change_from_the_perfect_film_eV": 0.68, "shift_with_the_hole_eV": {"r²SCAN": 0.99, "LAK": 1.11, "HSE06": 0.96}}, {"line": "Ga 2p of atom 45", "is": "a metal with a share of the trapped electrons", "neighbours": "O at 1.89, 1.91 and 1.93 Å; nearest metal Zn at 2.43 Å", "from_the_defect_Å": 4.11, "in_the_perfect_film": "O at 1.85, 1.85, 1.85 and 1.86 Å; nearest metal In at 2.90 Å", "moved_from_there_Å": 0.41, "s_electrons_gained_in_r²SCAN": 0.12, "initial-state_shift_in_r²SCAN_eV": -0.22, "of_which_the_change_from_the_perfect_film_eV": -0.08, "shift_with_the_hole_eV": {"r²SCAN": -0.69, "LAK": -0.74, "HSE06": -0.76}}, {"line": "Zn 2p of atom 60", "is": "a metal with a share of the trapped electrons", "neighbours": "O at 1.94, 2.10 and 2.41 Å; nearest metal Ga at 2.43 Å", "from_the_defect_Å": 2.78, "in_the_perfect_film": "O at 1.93, 2.00, 2.07 and 2.08 Å; nearest metal Ga at 3.06 Å", "moved_from_there_Å": 0.53, "s_electrons_gained_in_r²SCAN": 0.11, "initial-state_shift_in_r²SCAN_eV": 0.6, "of_which_the_change_from_the_perfect_film_eV": 0.35, "shift_with_the_hole_eV": {"r²SCAN": 0.01, "LAK": -0.06, "HSE06": -0.04}}], "other_atoms_within_4_Å": {"columns": "the atom (and its neighbours), its distance from the defect in Å, its initial-state shift in r²SCAN, and the change in that from the perfect film, in eV", "rows": ["O 157 (In3) 2.07 -0.64 0.28", "O 127 (In3Ga) 2.56 -0.30 -0.11", "In 25 (6 O, was 5 O) 2.63 0.28 -0.04", "O 78 (In3) 2.64 -0.33 -0.16", "In 11 (5 O) 2.85 -0.29 0.15", "In 21 (6 O, was 5 O) 2.85 -0.06 0.00", "In 27 (6 O) 3.04 -0.04 0.13", "O 106 (In4) 3.14 -0.45 -0.43", "O 77 (In3Zn) 3.27 0.28 -0.13", "O 88 (In2Ga) 3.29 0.01 -0.20", "In 26 (6 O) 3.38 -0.05 -0.17", "O 151 (In4) 3.43 -0.09 -0.12", "In 20 (6 O, was 5 O) 3.44 -0.74 -0.31", "O 138 (In2Zn, was In3Zn) 3.45 -0.16 -0.53", "O 86 (In2GaZn) 3.55 0.41 -0.16", "In 16 (5 O) 3.58 -0.36 -0.32", "O 150 (In2Ga) 3.88 -0.36 -0.08", "O 81 (In3) 3.93 -0.96 -0.38"]}, "initial-state_shifts_in_r²SCAN_of_the_cell's_97_O_other_than_a_hydroxyl's": {"mean_change_from_the_perfect_film_of_the_11_within_4_Å_eV": -0.18, "greatest_eV": {"here": 0.78, "at_the_same_sites_in_the_perfect_film": 0.7}, "number_over_+0.8_eV": {"here": 0, "at_the_same_sites_in_the_perfect_film": 0}}, "rough_addition_to_the_shifts_beside_the_defect_if_it_were_alone,_with_no_background_or_free_carriers,_as_a_point_charge_in_the_film's_calculated_static_permittivity_eV": -0.19, "mean_seconds_for_one_hole_on_16_vCPUs,_with_the_last_two_starting_from_r²SCAN's_orbitals": {"the start in PBEsol": 258, "r²SCAN": 444, "LAK": 622, "HSE06": 2782}, "run_times": ["r²SCAN ground state, with core levels and field gradients, in VASP, 2 runs (168 to 169 atoms): 625 to 687 s each on 16 vCPUs (AMD EPYC, Intel Xeon).", "single points with a core hole in r²SCAN, then LAK, then HSE06, in VASP, 3 runs (169 atoms): 3,115 to 5,675 s each on 16 vCPUs (AMD EPYC, Intel Xeon).", "LAK ground state, with core levels and field gradients, in VASP (169 atoms): 697 s on 16 vCPUs (Intel Xeon).", "HSE06 ground state, with core levels and field gradients, in VASP (169 atoms): 2,762 s on 16 vCPUs (Intel Xeon)."]}